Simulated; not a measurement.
{"formula": "SrAgTeF", "space_group": "P4/nmm", "property": "orbital make-up of the electronic states", "method": {"name": "r²SCAN, with Löwdin's projections of the states", "program": "our DFT code", "known_error": "In our tests on 61 crystals, our DFT code and VASP agreed within 0.05 eV on a centre and 1 point on a share nine times in ten, but another choice of orbitals often changes a share by 10 to 60% of itself, and typically moves a centre by 0.1 eV, or by 0.3 for an early metal's d and 0.7 for a metal's p."}, "notes": ["Our DFT code projects the states on free atoms' orbitals, made orthogonal by Löwdin's method, and our own script averages over energy, so counts and shares are approximate.", "A shell's centre is the mean energy of the middle 80% of its filled states, over all its element's atoms, and its marks are the means around their 10% and 90% points. Its count includes its share of the bonds, so a formally empty shell has one too.", "What a shell has below the lowest energy that is counted, as in the 2s bands of N, O and F, is left out, so its count can be short.", "Energies are from the valence-band top, and states are counted down to −12 eV, or −17 for Te 5s. A shell may have gaps between its marks, so its centre is a mean and needn't be a level. Weight in a distant band can pull a mark far out, and the centre too.", "The shares of the highest filled and the lowest empty state are means over any states that are degenerate with them. Those within 0.3 eV can differ, since a flatter band nearby can outweigh that state.", "The empty d shell of Sr is projected on for the shares, and not for the counts.", "The d shell of Sr is wide enough to take in part of the neighbours' states, so its weight in the filled states can be too high.", "These states are calculated without spin–orbit coupling, which would split Te 5p.", "The remaining notes are on the crystal's structure and ground state.", "r²SCAN puts Cu's and Ag's filled d levels too high, so such a compound's gap is typically 0.6 to 1.1 eV too narrow, and can close.", "With spin–orbit coupling a gap in r²SCAN is usually too narrow, so it needn't be nearer the real one than the gap without."], "caution": "Some of these results are doubtful; see the notes after them.", "structure": {"origin_choice": 2, "cell": {"a": 4.333, "c": 9.692}, "sites": [["Ag", "2a", 0.75, 0.25, 0], ["Sr", "2c", 0.25, 0.25, 0.3656], ["Te", "2c", 0.25, 0.25, 0.8013], ["F", "2b", 0.75, 0.25, 0.5]], "relaxed_in": "r²SCAN", "starting_structure": "a calculated one from the Materials Project"}, "values": {"filled_shells": {"Ag 4d": {"electrons_per_atom": 9.9, "centre_eV": -4.04, "lower_mark_eV": -4.8, "upper_mark_eV": -2.5}, "Te 5s": {"electrons_per_atom": 1.8, "centre_eV": -10.95, "lower_mark_eV": -11.2, "upper_mark_eV": -8.6}, "Te 5p": {"electrons_per_atom": 5.1, "centre_eV": -2.27, "lower_mark_eV": -4.7, "upper_mark_eV": -0.6}, "F 2p": {"electrons_per_atom": 5.8, "centre_eV": -5.87, "lower_mark_eV": -6.3, "upper_mark_eV": -5.4}}, "shares_within_0.3_eV_of_the_valence_band_top_percent": {"Te 5p": 75, "Ag 4d": 15, "Sr 4d": 7, "F 2p": 1, "the rest": 2}, "shares_within_0.3_eV_of_the_conduction_band_bottom_percent": {"Te 5s": 23, "Te 5p": 17, "Sr 4d": 3, "F 2p": 1, "the rest": 56}, "shares_of_the_highest_filled_state_percent": {"Te 5p": 77, "Ag 4d": 15, "Sr 4d": 6, "F 2p": 1, "the rest": 1}, "shares_of_the_lowest_empty_state_percent": {"Te 5s": 26, "Te 5p": 12, "Sr 4d": 2, "the rest": 60}}, "ground_state": {"method": "r²SCAN", "program": "our DFT code", "energy_above_hull_meV_per_atom": 0, "magnetic_order": "none"}, "notes_on_the_results": {"notes": ["The rest of the states lies in shells that aren't named, such as most elements' outer s, or in no orbital, as between the atoms. At the conduction-band bottom it is so large that the named shells are a poor description. Most metals' empty p shells aren't projected on, so their neighbours' counts and shares take in part of that weight."]}, "run_times": {"this_property": ["Our DFT code, r²SCAN single point with density of states, 2 runs (8 atoms, 108 k-points, 1,014-point k-mesh for the density of states): 7 to 8 s each on 16 vCPUs (AMD EPYC).", "Of these, the runs added for the analysis of the shells used 1.9 vCPU-minutes.", "Of these, the runs added for the analysis of the band edges used 2.1 vCPU-minutes."]}}